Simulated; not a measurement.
{"material": "A free film of monoclinic (P2₁/c) ZrO2 with (110) faces, 16 layers of cations thick, at its crystal's own lattice, bare", "series": ["A free film of monoclinic (P2₁/c) ZrO2 with (110) faces, at its crystal's own lattice, bare. What changes is the thickness.", "A free film of a compound in the phase monoclinic (P2₁/c) with (110) faces, 16 layers of cations thick, at its crystal's own lattice, bare. What changes is the compound.", "A free film of ZrO2 with faces that come from the fluorite cube's {110}, 16 layers of cations thick, at its crystal's own lattice, bare. What changes is the phase and its face."], "method": "Plane-wave PAW DFT in VASP 6.6.1, with static nuclei and a 600 eV cutoff, on a neutral periodic film of Zr32O64 with 14 Å of vacuum and a dipole correction. It was cut from the crystal's r²SCAN+rVV10 structure (indexed on a cell of 5.130, 5.234 and 5.291 Å at 90.0°, 99.1° and 90.0°), with a face of 5.291 × 7.328 Å at 96.4°. Energies are on a 2×1 k-mesh that is shifted off Γ. Levels are on a 2×2 one with Γ, which can miss a band's edge, and so are HSE06's energies, as differences from r²SCAN+rVV10's. One-shot HSE06 is HSE06's energy and levels on r²SCAN+rVV10's orbitals, without self-consistency. There is no vibrational energy, substrate or electrode. The learned potential PET-MAD, with an electrostatic term of ours, relaxed 242 arrangements of a face on 1 cut between the layers of cations, with the inside held, and then 10 whole films. It also relaxed 1 start made from the forms that like films take at another thickness or strain, in a smaller cell or in a like compound. With steps from PET-MAD, r²SCAN+rVV10 relaxed 1 structure. No larger cell was searched, and no other phase unless this film or a like one fell into it. Every atom was free, with no symmetry. The other functionals' values are single points on that structure and on its crystal's. By our own marks, a film keeps its phase if at most a twentieth of its middle layers' bonds break, as few are new, and as vectors they lie within 0.42 Å of the crystal's on average. A bond that moves by over 1.2 Å counts as broken.", "known_errors": ["r²SCAN+rVV10's bare surface energies, as means over Wulff shapes, against 17 measured on oxides, nearly all by calorimetry on powders: 28% off on average (our mark is 25%), and 7 are too large in size; the changes between them are 79% off (mark 50%), and 37 of 49 go the right way. This missed our marks. The measurements disagree too: monoclinic ZrO2 has 3.45 J/m² by its heat of solution (Radha et al., 2009), and 1.93 by that of adsorbing water (Drazin and Castro, 2015).", "r²SCAN+rVV10's shifts of the outer atoms, against 18 from diffraction on TiO2, Al2O3, MgO and ZnO: 64% off on average (our mark is 40%), and 12 are too large in size; 16 of 18 have the right sign. This missed our marks.", "The crystals' ionisation energies in HSE06, one-shot or self-consistent, against 9 from photoemission on oxides and GaN: 7% off on average (our mark is 10%), and 3 are too large in size; the changes between them are 71% off (mark 50%), and 24 of 27 go the right way. This missed our marks.", "A search with twice the effort, from another seed, found a lower form, by over 0.02 J/m², in 0 of 40 bare films that keep their phase. The largest gain was 0.00 J/m², or 0% of their mean surface energy.", "The records give the forms so found, but a film with no such start may have missed as much.", "In PBEsol, Quantum ESPRESSO's energies for each area differ from VASP's by 1.1% on average, in 82 of our bare films.", "On average over the 319 of our bare ZrO2 films that had both, one-shot HSE06 differs from self-consistent HSE06 by 0.2% in the energy for each area, +0.05 eV (+0.6%) in the ionisation energy and +0.12 eV (+2.4%) in the gap."], "thickness_at_the_crystal's_density_nm": 2.91, "r²SCAN+rVV10_phase": "Of the 112 bonds that its middle has as cut, it has broken 0, and it has made 0 new. As vectors they lie 0.01 Å from the crystal's. The coordination there is 6.7. So it keeps its phase.", "energies": {"about": "The film's energy over that of its crystal, for the area of its two faces, so it's their mean.", "surface_energy_J_per_m2": {"r²SCAN+rVV10": 1.715, "r²SCAN": 1.494, "PBEsol": 1.374, "LDA": 1.565, "one-shot HSE06": 1.374, "spread_as_percent_of_the_main_value": 20}, "the_compound's_usual_phase": "monoclinic (P2₁/c)", "the_film's_energy_over_that_phase's_crystal_meV_per_cation": {"r²SCAN+rVV10": 257.9, "r²SCAN": 224.5, "PBEsol": 206.5, "LDA": 235.2, "one-shot HSE06": 206.5}}, "r²SCAN+rVV10_stress": {"about": "The film's stress beyond its crystal's, as the mean of its two faces. It's positive where a face would shrink, and x is along the cell's first axis.", "surface_stress_N_per_m": {"xx": -2.61, "yy": 1.56, "xy": 0.26}}, "levels_eV": {"the_top's_vacuum_over_the_bottom's": {"r²SCAN+rVV10": 0.0, "r²SCAN": 0.0, "PBEsol": 0.0, "LDA": 0.0}, "about_the_edges": "Against the vacuum beside each face. The film's own edges are its last filled and first empty levels, wherever in the film they lie. The crystal's edges are those of the bulk, placed by the mean potential at the middle layers' cations, so they leave out surface states and confinement.", "the_film's_own_edges": {"r²SCAN+rVV10": {"top": {"ionisation_energy": 6.05, "electron_affinity": 1.93}, "bottom": {"ionisation_energy": 6.05, "electron_affinity": 1.93}, "gap": 4.11}, "one-shot HSE06": {"top": {"ionisation_energy": 6.79, "electron_affinity": 1.5}, "bottom": {"ionisation_energy": 6.79, "electron_affinity": 1.5}, "gap": 5.29}}, "the_crystal's_edges": {"r²SCAN+rVV10": {"top": {"ionisation_energy": 6.12, "electron_affinity": 1.98}, "bottom": {"ionisation_energy": 6.12, "electron_affinity": 1.98}, "gap": 4.15}, "one-shot HSE06": {"top": {"ionisation_energy": 6.85, "electron_affinity": 1.54}, "bottom": {"ionisation_energy": 6.85, "electron_affinity": 1.54}, "gap": 5.31}}}, "r²SCAN+rVV10_structure": {"about": "Coordinations are Hoppe's effective ones, with their weighted bond lengths. An anion's charge is Bader's, with its hydrogens'. A face's anions are those down to 1.2 Å under its outer layer of cations.", "space_group_within_0.05_A": "P-1", "its_cut_leaves_two_like_faces": true, "the_crystal": {"coordination": 6.7, "bond_A": 2.143, "bader_charge_e": 2.67, "anions": ["4 O on 3 cations at 2.10 Å, -1.31 e", "4 O on 4 cations at 2.21 Å, -1.36 e"]}, "layers_of_cations_from_the_top": {"coordination": [5.3, 6.5, 6.7, 6.7, 6.7, 6.7, 6.7, 6.7, 6.7, 6.7, 6.7, 6.7, 6.7, 6.7, 6.5, 5.3], "bond_A": [2.079, 2.137, 2.135, 2.141, 2.142, 2.143, 2.143, 2.143, 2.143, 2.143, 2.143, 2.142, 2.141, 2.135, 2.137, 2.079], "bader_charge_e": [2.59, 2.65, 2.67, 2.67, 2.67, 2.67, 2.67, 2.67, 2.67, 2.67, 2.67, 2.67, 2.67, 2.67, 2.65, 2.59]}, "spacings_between_them_A": [1.272, 2.271, 1.454, 2.155, 1.504, 2.128, 1.515, 2.125, 1.514, 2.129, 1.503, 2.155, 1.453, 2.272, 1.272], "their_changes_from_the_crystal's_percent": [-16.3, 7.2, -4.4, 1.7, -1.0, 0.4, -0.3, 0.2, -0.4, 0.4, -1.1, 1.7, -4.4, 7.2, -16.3], "each_face's_anions_and_any_foreign_ones_inside": {"top": ["1 O on 2 cations at 1.99 Å, -1.25 e", "4 O on 3 cations at 2.12 Å, -1.32 e"], "bottom": ["1 O on 2 cations at 1.99 Å, -1.25 e", "4 O on 3 cations at 2.12 Å, -1.32 e"]}, "cell_A": [[5.291, 0.0, 0.0], [-0.814, 7.283, 0.0], [0.0, 0.0, 41.6]], "fractional_positions": {"O": "0.0551 0.4521 0.8315; 0.5812 0.4653 0.8302; 0.1761 0.8631 0.8282; 0.6980 0.9464 0.8235; 0.4479 0.1901 0.7954; 0.9597 0.2502 0.7829; 0.5817 0.6781 0.7812; 0.0755 0.6657 0.7785; 0.1602 0.9687 0.7461; 0.6635 0.9814 0.7441; 0.2940 0.3790 0.7422; 0.8074 0.4590 0.7281; 0.5131 0.6988 0.7103; 0.0264 0.7885 0.6953; 0.6677 0.1805 0.6927; 0.1686 0.1866 0.6917; 0.2394 0.4865 0.6585; 0.7417 0.4965 0.6570; 0.3853 0.8857 0.6547; 0.9004 0.9783 0.6389; 0.5901 0.2135 0.6236; 0.1041 0.3079 0.6077; 0.7492 0.6955 0.6055; 0.2503 0.7037 0.6041; 0.3205 0.0036 0.5709; 0.8220 0.0126 0.5695; 0.4677 0.4000 0.5673; 0.9827 0.4950 0.5511; 0.6691 0.7292 0.5364; 0.1838 0.8246 0.5202; 0.8297 0.2117 0.5180; 0.3310 0.2204 0.5166; 0.4010 0.5201 0.4834; 0.9023 0.5288 0.4820; 0.5484 0.9158 0.4798; 0.0632 0.0113 0.4636; 0.7495 0.2455 0.4489; 0.2644 0.3405 0.4327; 0.9102 0.7279 0.4305; 0.4117 0.7368 0.4291; 0.4820 0.0367 0.3959; 0.9831 0.0449 0.3945; 0.6283 0.4326 0.3923; 0.1423 0.5269 0.3764; 0.8319 0.7621 0.3612; 0.3468 0.8548 0.3453; 0.9905 0.2438 0.3430; 0.4929 0.2538 0.3415; 0.5635 0.5538 0.3083; 0.0645 0.5598 0.3073; 0.7058 0.9516 0.3047; 0.2192 0.0415 0.2897; 0.9245 0.2812 0.2720; 0.4378 0.3614 0.2578; 0.0684 0.7588 0.2559; 0.5717 0.7716 0.2539; 0.6564 0.0745 0.2215; 0.1501 0.0621 0.2188; 0.7719 0.4900 0.2171; 0.2837 0.5501 0.2046; 0.0336 0.7939 0.1765; 0.5554 0.8773 0.1718; 0.1502 0.2750 0.1698; 0.6763 0.2882 0.1685", "Zr": "0.7681 0.2329 0.8227; 0.8586 0.6928 0.8197; 0.3027 0.4403 0.7925; 0.3770 0.9096 0.7886; 0.8514 0.7382 0.7384; 0.9412 0.2086 0.7336; 0.3902 0.9502 0.7032; 0.4702 0.4235 0.6989; 0.9350 0.2517 0.6515; 0.0212 0.7250 0.6470; 0.4699 0.4666 0.6155; 0.5539 0.9404 0.6107; 0.0164 0.7674 0.5642; 0.1016 0.2416 0.5596; 0.5501 0.9828 0.5279; 0.6350 0.4568 0.5232; 0.0970 0.2837 0.4768; 0.1820 0.7577 0.4721; 0.6304 0.4990 0.4404; 0.7159 0.9730 0.4358; 0.1782 0.8001 0.3892; 0.2625 0.2739 0.3845; 0.7109 0.0153 0.3530; 0.7974 0.4887 0.3485; 0.2618 0.3167 0.3012; 0.3419 0.7900 0.2967; 0.7906 0.5319 0.2664; 0.8805 0.0021 0.2616; 0.3547 0.8307 0.2113; 0.4288 0.3000 0.2075; 0.8733 0.0473 0.1803; 0.9632 0.5073 0.1773"}}, "run_times": ["a crystal's r²SCAN+rVV10 relaxation in VASP, with steps from PET-MAD (12 atoms): 274 s on 16 vCPUs (AMD EPYC).", "a search of the faces with the learned potential PET-MAD, 2 runs (96 atoms): 237 to 340 s each on 16 vCPUs (AMD EPYC).", "a film's r²SCAN+rVV10 relaxation in VASP, with steps from PET-MAD (96 atoms): 1,396 s on 32 vCPUs (Intel Xeon).", "relaxations with the learned potential PET-MAD (96 atoms): 58 s on 8 vCPUs (Intel Xeon).", "a film's single points in VASP, in r²SCAN+rVV10, r²SCAN, PBEsol and the LDA, with Bader's charges by critic2 (96 atoms): 1,992 s on 32 vCPUs (Intel Xeon).", "a film's one-shot HSE06 single point in VASP, after one in r²SCAN+rVV10 (96 atoms): 2,988 s on 32 vCPUs (AMD EPYC).", "a crystal's single points in VASP, in r²SCAN+rVV10, r²SCAN, PBEsol and the LDA, with Bader's charges by critic2 (12 atoms): 163 s on 8 vCPUs (Intel Xeon).", "a crystal's one-shot HSE06 single point in VASP, after one in r²SCAN+rVV10, 2 runs (12 atoms): 160 to 197 s each on 8 vCPUs (AMD EPYC, Intel Xeon).", "a crystal's single points in VASP, in r²SCAN+rVV10, r²SCAN, PBEsol and the LDA, with Bader's charges by critic2 (12 atoms): 179 s on 16 vCPUs (AMD EPYC)."]}